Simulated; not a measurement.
{"formula": "NaTaO3", "space_group": "Pm-3m", "property": "orbital make-up of the electronic states", "method": {"name": "r²SCAN, with Löwdin's projections of the states", "program": "our DFT code", "known_error": "In our tests on 61 crystals, our DFT code and VASP agreed within 0.05 eV on a centre and 1 point on a share nine times in ten, but another choice of orbitals often changes a share by 10 to 60% of itself, and typically moves a centre by 0.1 eV, or by 0.3 for an early metal's d and 0.7 for a metal's p."}, "notes": ["Our DFT code projects the states on free atoms' orbitals, made orthogonal by Löwdin's method, and our own script averages over energy, so counts and shares are approximate.", "A shell's centre is the mean energy of the middle 80% of its filled states, over all its element's atoms, and its marks are the means around their 10% and 90% points. Its count includes its share of the bonds, so a formally empty shell has one too.", "What a shell has below the lowest energy that is counted, as in the 2s bands of N, O and F, is left out, so its count can be short.", "Energies are from the valence-band top, and states are counted down to −12 eV. A shell may have gaps between its marks, so its centre is a mean and needn't be a level. Weight in a distant band can pull a mark far out, and the centre too.", "The shares of the highest filled and the lowest empty state are means over any states that are degenerate with them. Those within 0.3 eV can differ, since a flatter band nearby can outweigh that state.", "The rest of the states lies in shells that aren't named, such as most elements' outer s, or in no orbital, as between the atoms. Most metals' empty p shells aren't projected on, so their neighbours' counts and shares take in part of that weight.", "These states are calculated without spin–orbit coupling, which would split Ta 5d.", "The remaining notes are on the crystal's structure and ground state.", "A measured crystal that otherwise matches it is reported with a distortion to a lower symmetry, which the calculated one lacks.", "The gap in r²SCAN is typically 20 to 30% too narrow, by our tests.", "With spin–orbit coupling a gap in r²SCAN is usually too narrow, so it needn't be nearer the real one than the gap without."], "values": {"filled_shells": {"Ta 5d": {"electrons_per_atom": 2.3, "centre_eV": -3.91, "lower_mark_eV": -5.5, "upper_mark_eV": -2.2}, "O 2p": {"electrons_per_atom": 5.0, "centre_eV": -2.44, "lower_mark_eV": -4.9, "upper_mark_eV": -0.6}}, "shares_within_0.3_eV_of_the_valence_band_top_percent": {"O 2p": 99, "the rest": 1}, "shares_within_0.3_eV_of_the_conduction_band_bottom_percent": {"Ta 5d": 96, "O 2p": 3, "the rest": 1}, "shares_of_the_highest_filled_state_percent": {"O 2p": 100}, "shares_of_the_lowest_empty_state_percent": {"Ta 5d": 100}}, "structure": {"cell": {"a": 3.945}, "sites": [["Na", "1a", 0, 0, 0], ["Ta", "1b", 0.5, 0.5, 0.5], ["O", "3c", 0, 0.5, 0.5]], "relaxed_in": "r²SCAN", "starting_structure": "a calculated one from the Materials Project"}, "ground_state": {"method": "r²SCAN", "program": "our DFT code", "energy_above_hull_meV_per_atom": 24, "magnetic_order": "none"}, "notes_on_the_results": {"notes": ["The remaining notes are on the crystal's structure and ground state.", "The crystal lies 24 meV per atom above another structure of this formula, a measured one (COD 2310716) in space group Pnma."]}, "run_times": {"this_property": ["Our DFT code, r²SCAN single point with density of states (5 atoms, 7×7×7 k-mesh, 14×14×14 k-mesh for the density of states): 6 s on 4 vCPUs (AMD EPYC)."]}}